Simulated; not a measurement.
{"formula": "Eu2Sc2Sn2O", "space_group": "I4/mmm", "property": "Mössbauer parameters", "of": {"nucleus": "119Sn"}, "method": {"name": "r²SCAN", "program": "dft", "known_error": "In our tests its isomer shifts missed 27 measured ones by 0.12 mm/s on average, and its splittings were typically a quarter off, and too large for tin(II)."}, "notes": ["The parameters are for atoms at rest. Velocities are for the γ ray of 23.87 keV. The splitting has the sign of eQVzz, for the excited level's tabulated quadrupole moment Q of −132 mb (Stone, IAEA, INDC(NDS)-0833, 2021).", "The hyperfine field rests on the calculated magnetic order, leaves out its orbital and dipolar parts, and isn't given as a value. At Sb in Pd₂MnSb it was 15% too large (Phys. Rev. C 13, OSTI 7362589).", "The isomer shift is against CaSnO₃ or SnO₂, from the density at the nucleus by a straight line that is fitted to the measured shifts of 27 sites. How well it ranks similar crystals hasn't been tested.", "Spin–orbit coupling is left out, which can move the gradients at and beside Eu and Sn. In our tests it moved some heavy elements' by next to nothing, and Bi's in Bi₂Se₃ by over half.", "The gradients are those of the magnetic state, whose order, uneven filling of the orbitals or slight distortion can give a site a gradient or an asymmetry that the structure's symmetry forbids.", "The remaining notes are on the crystal's structure and ground state.", "r²SCAN can make the volume of a compound of divalent Eu 5% too small. It also binds trivalent Eu too weakly, by about 0.6 eV for each Eu atom beyond its usual error, in our test against measurement.", "r²SCAN can choose the wrong magnetic order in a metal."], "caution": "The crystal's structure or ground state is in some doubt; see the notes after the results.", "values": {"sites": {"Sn": {"isomer_shift_mm_per_s": 1.8, "quadrupole_splitting_mm_per_s": 0.05, "Vzz_1e21_V_per_m2": -0.55, "asymmetry": 0, "Vzz_axis": "along c", "contact_hyperfine_field_T": null}}}, "structure": {"cell": {"a": 4.512, "c": 16.614}, "sites": [["Eu", "4e", 0, 0, 0.1667], ["Sc", "4c", 0, 0.5, 0], ["Sn", "4e", 0, 0, 0.3747], ["O", "2a", 0, 0, 0]], "relaxed_in": "r²SCAN", "starting_structure": "a guess, made by putting other elements into another crystal's structure, and relaxing or resizing it with learned potentials"}, "ground_state": {"method": "r²SCAN", "program": "dft", "energy_above_hull_meV_per_atom": 0, "magnetic_order": "ferromagnetic", "kind_of_order_is_decided_in_this_method": false}, "notes_on_the_results": {"notes": ["At Sn the calculation gives a contact hyperfine field of −25.5 T, counted as positive along the crystal's net spin moment.", "By Löwdin's projections, Sn's valence shell holds 1.33 s and 3.36 p electrons, of which the p orbital along the axis of Vzz holds 1.16 electrons, and the two across it 1.10 each on average. These counts move charge from anions to cations, so they compare only between sites with like neighbours, and to about 0.03 electron. In our tests an imbalance of under 0.2 electron followed the gradient poorly. In a few test crystals an s electron was worth about +3.6 mm/s of shift, and a p electron −0.4.", "The remaining notes are on the crystal's structure and ground state.", "The magnetic order is undecided, since the lowest states are too close to rank with confidence.", "r²SCAN puts europium's filled 4f states too high, which often closes a gap, and then makes its magnetic order unreliable. In that functional the crystal's electrons nearly fill whole bands, so the real one may well be a semiconductor.", "Spin–orbit coupling takes the ground state's density of states at the Fermi level from 0.16 to 0.37 per eV per atom."]}, "run_times": {"this_property": ["r²SCAN single point with electric field gradients, 2 runs (7 atoms, spin-polarised): 33 s (1,125 k-points) and 85 s (2,352 k-points) on 16 vCPUs (Intel Xeon).", "r²SCAN single point (7 atoms, 512 k-points, spin-polarised): 1.9 min on 4 vCPUs (Intel Xeon).", "Together these used 39 vCPU-minutes."]}}